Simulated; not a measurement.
{"title": "First ligand exchange, on α-cristobalite SiO₂(101) with 4.9 single silanols per nm²: HfCp₂Me₂ binds at O–H and loses Me as CH₄", "sort": "first ligand exchange", "process": "Steps of this sort occur in a precursor's half-cycle of atomic layer deposition. These molecules and this surface are one of many combinations that were calculated for comparison, and need not be a working process.", "equation": "O–H* + HfCp₂Me₂ → O–Hf(C₅H₅)₂Me* + CH₄", "notation": "A star marks what is bound to the surface. Cp is cyclopentadienyl and Me is methyl.", "surface": "α-cristobalite SiO₂(101) with 4.9 single silanols per nm²", "molecules": ["HfCp₂Me₂, bis(cyclopentadienyl)dimethylhafnium", "CH₄, methane"], "series": [{"series": "on several surfaces: HfCp₂Me₂ binds at X–H and loses Me as CH₄", "what_changes": "the surface", "here": "α-cristobalite SiO₂(101) with 4.9 single silanols per nm²"}, {"series": "on α-cristobalite SiO₂(101) with 4.9 single silanols per nm²: M(C₅H₅)₂Me₂ binds at O–H and loses Me as CH₄", "what_changes": "the central atom M", "here": "Hf"}, {"series": "on α-cristobalite SiO₂(101) with 4.9 single silanols per nm²: Hf(C₅H₅)₂L₂ binds at O–H and loses L as HL", "what_changes": "the ligand L", "here": "Me"}, {"series": "on α-cristobalite SiO₂(101) with 4.9 single silanols per nm²: a precursor of Hf binds at O–H and loses Me as CH₄", "what_changes": "the rest of the precursor", "here": "HfCp₂Me₂"}], "method": {"slab": "The slab was cut from the bulk crystal, with two sheets of tetrahedra. Its lowest layers are held at the bulk's places, and their cut bonds are capped with H. Its top was annealed with the learned potential PET-MAD-S 1.6, and r²SCAN+rVV10 then chose among several forms. The cell has r²SCAN+rVV10's own lattice constants. For this record DFT relaxed all but the 40 held atoms of the slab's 112 (Si₃₂H₁₆O₆₄), in a periodic cell of 12.86 by 12.86 Å at 99° (1.63 nm²) that is 27.5 Å high.", "dft": "Plane-wave PAW DFT in our DFT code, with a cutoff of 540 eV (around which the plane waves fade out), the Γ point alone, Gaussian smearing of 0.01 eV and a dipole correction. Each gas is one molecule in a box, at the same cutoff. Structures were converged on r²SCAN+rVV10's own forces, to 0.03 eV/Å unless a doubt says otherwise, by our optimiser, in which a learned potential only chooses the next point. Each energy is then a single point with a search for lower electronic states, magnetic ones included. The values in HSE06-D3(BJ), rev-vdW-DF2, RPBE and ωB97M-V are such single points on r²SCAN+rVV10's structures, and not those methods' own minima or saddles. RPBE has no dispersion term, so can put a state that dispersion binds, as it does a large adsorbed molecule, far too high.", "search": "Paths were searched with the potential PET-MAD (PET-MAD-S 1.6, learned from r²SCAN without spin), with D3(BJ) added. From 16 choices of reacting atoms it relaxed 224 poses with the bonds half made, tried to climb from 32 of them to saddles, and drove the bonds from 20 other starts, and found 34 paths, repeats included. The choices were of these sorts: at an OH bonded to one Si, with that group's own hydrogen; at an OH bonded to one Si, with the proton of a neighbour, an OH bonded to one Si; at an OH bonded to one Si, with that group's own hydrogen, from a start that also touches an OH bonded to one Si. A second learned potential made 179 further searches for saddles and relaxed 200 poses of the adsorbed gas. The path that is given began as the second potential's proposal. 9 of the lowest paths were then tried in DFT. The record gives one that runs downhill from the gas if there is one, and otherwise the lowest, preferring those without side reactions. Each saddle has a negative curvature in DFT, and was followed down on both sides. A lower path, or another reaction altogether, may exist. Any barrier between the gas and the path's start wasn't searched for in DFT.", "zero_point_terms": "They are harmonic, from the vibrations of 11 atoms at and around the reacting bonds, with all the others held. Each is for r²SCAN+rVV10's own states, and needn't suit a method whose value is between others. None is given for a value whose free molecule isn't wholly among those atoms.", "warnings": "The optimiser's points go through the program's interface for dynamics, which can warn of a trajectory's energy whenever the search jumps to an unrelated structure. A real change of electronic state at a given structure shows against its single point, and is then listed as a doubt."}, "known_errors": ["This sort of step missed our check against measurements. Against 4 measured apparent activation energies, of silanes with silica's OH and of water with Al–CH₃, with zero-point terms added, r²SCAN+rVV10 was off by 0.27 eV on average (31% of their mean size), and too low in 2. On the same structures the error was 0.26 eV (30%) in HSE06-D3(BJ), 0.28 eV (33%) in rev-vdW-DF2, 0.48 eV (56%) in RPBE. Of 5 differences over 0.3 eV between those cases, r²SCAN+rVV10 had the right sign in 3, and was off by 0.45 eV (55%) on average. One reference was measured in supercritical CO₂, and one is our slope through two measured rates. No barrier of a metal precursor, or on a nitride, was checked. As a rough test of energies, one molecule's ligand exchanges in r²SCAN+rVV10 released this share of a whole cycle's measured heat, which includes the film's condensation: 72% for Al₂O₃.", "In 97 random steps of this kind, searched with one potential, a second search with twice the tries found a path more than 0.1 eV lower, or one with no barrier, in 16, where barriers averaged 0.9 eV. Three slower ones hadn't ended, and neither search can find a mechanism that wasn't among its routes.", "On our structures, mostly of non-metals, VASP's single points repeated 133 of r²SCAN+rVV10's barriers to 0.008 eV on average (1% of their mean size), and 159 reaction energies to 0.012 eV (1%). A finer k-mesh moved such values by under 0.01 eV on average (under 1%), and by 0.17 eV at most.", "Energies are electronic ones, extrapolated to no smearing, with no zero-point, thermal or entropy terms and no spin–orbit coupling. They hold for this slab and coverage, and the slab's size wasn't varied for this case."], "reacting_bonds": {"site_and_mechanism": "at an OH bonded to one Si, with that group's own hydrogen, from a start that also touches an OH bonded to one Si (as the search began, since a pair that it drew together doesn't meet on the path)", "bonds_to_form": ["H110–C138", "Hf113–O106"], "bonds_to_break": ["O106–H110", "Hf113–C138"], "pairs_that_the_search_drew_together": ["Hf113–O98"]}, "outcome": "One saddle was found on the path.", "values": [{"quantity": "barrier", "definition": "The energy of the saddle less that of the adsorbed complex. The path itself starts 0.28 eV above the latter, and no barrier between those two was calculated. In RPBE, another of the path's saddles or minima gives a larger value, which is the one given.", "eV": {"r²SCAN+rVV10": 0.47, "HSE06-D3(BJ)": 0.51, "rev-vdW-DF2": 0.45, "RPBE": 0.76, "ωB97M-V": 0.58}, "agreement": "The slab's 4 methods with dispersion span 0.13 eV, or 28% of r²SCAN+rVV10's value.", "zero_point_term_to_add_eV": {"r²SCAN+rVV10": -0.03}}, {"quantity": "saddle's energy from the gas", "definition": "The energy of the saddle less that of the reactants apart. It's negative where the saddle lies below the gas's level.", "eV": {"r²SCAN+rVV10": -0.4, "HSE06-D3(BJ)": -0.43, "rev-vdW-DF2": -0.28, "RPBE": 0.95, "ωB97M-V": -0.34}, "agreement": "The slab's 4 methods with dispersion agree on the sign, and span 0.15 eV, or 37% of r²SCAN+rVV10's value. RPBE, without dispersion, has the opposite sign to r²SCAN+rVV10."}, {"quantity": "reverse barrier", "definition": "The energy of the saddle less that of the path's end.", "eV": {"r²SCAN+rVV10": 2.35, "HSE06-D3(BJ)": 2.38, "rev-vdW-DF2": 2.31, "RPBE": 2.56, "ωB97M-V": 2.43}, "agreement": "The slab's 4 methods with dispersion span 0.12 eV, or 5% of r²SCAN+rVV10's value.", "zero_point_term_to_add_eV": {"r²SCAN+rVV10": -0.04}}, {"quantity": "largest rise", "definition": "Each method's own largest rise from one state to a later one, between the reactants and the products, among the states that it calculated. In r²SCAN+rVV10 it's from the adsorbed complex to the saddle.", "eV": {"r²SCAN+rVV10": 0.47, "HSE06-D3(BJ)": 0.51, "rev-vdW-DF2": 0.45, "RPBE": 0.95, "ωB97M-V": 0.58}, "agreement": "The slab's 4 methods with dispersion span 0.13 eV, or 28% of r²SCAN+rVV10's value.", "zero_point_term_to_add_eV": {"r²SCAN+rVV10": -0.03}}, {"quantity": "adsorption energy", "definition": "The energy of the adsorbed complex less that of the reactants apart. It's negative where the gas binds, before it reacts. Places near the reacting sites were searched, and DFT also began from the lowest pose of a separate search over the whole face.", "eV": {"r²SCAN+rVV10": -0.86, "HSE06-D3(BJ)": -0.94, "rev-vdW-DF2": -0.73, "RPBE": 0.28, "ωB97M-V": -0.92}, "agreement": "The slab's 4 methods with dispersion agree on the sign, and span 0.21 eV, or 24% of r²SCAN+rVV10's value. RPBE, without dispersion, has the opposite sign to r²SCAN+rVV10."}, {"quantity": "reaction energy", "definition": "The energy of the products apart less that of the reactants apart. It's negative where the step releases energy. The surface after was relaxed from this path's end, and may not be in its lowest form.", "eV": {"r²SCAN+rVV10": -2.56, "HSE06-D3(BJ)": -2.61, "rev-vdW-DF2": -2.42, "RPBE": -1.71, "ωB97M-V": -2.58}, "agreement": "The slab's 4 methods with dispersion agree on the sign, and span 0.19 eV, or 7% of r²SCAN+rVV10's value. RPBE, without dispersion, has the same sign as r²SCAN+rVV10."}, {"quantity": "reaction energy before anything leaves", "definition": "The energy of the path's end less that of the reactants apart.", "eV": {"r²SCAN+rVV10": -2.74, "HSE06-D3(BJ)": -2.81, "rev-vdW-DF2": -2.59, "RPBE": -1.6, "ωB97M-V": -2.77}, "agreement": "The slab's 4 methods with dispersion agree on the sign, and span 0.22 eV, or 8% of r²SCAN+rVV10's value. RPBE, without dispersion, has the same sign as r²SCAN+rVV10."}, {"quantity": "desorption energy of what leaves", "definition": "The energy of the products apart less that of the path's end. It includes the surface's relaxation afterwards, and no barrier to it was searched for.", "eV": {"r²SCAN+rVV10": 0.18, "HSE06-D3(BJ)": 0.2, "rev-vdW-DF2": 0.17, "RPBE": -0.1, "ωB97M-V": 0.19}, "agreement": "The slab's 4 methods with dispersion agree on the sign, and span 0.03 eV, or 17% of r²SCAN+rVV10's value. RPBE, without dispersion, has the opposite sign to r²SCAN+rVV10.", "zero_point_term_to_add_eV": {"r²SCAN+rVV10": -0.02}}], "rate_constants": {"about": "log₁₀ of rates in s⁻¹ over one saddle at one site, by harmonic transition-state theory. Each takes its method's energies, and r²SCAN+rVV10's quantum vibrations of the atoms that the zero-point terms cover, with those under 50 cm⁻¹ raised to that. The spread is that of the methods with dispersion. It isn't the whole error, since tunnelling, other paths, anharmonic motion and the other atoms' entropy are left out. None is given where a barrier is too low for the theory, or from a molecule that the method binds by under 3kT. They haven't been checked against measurements, and aren't rates of growth or etching.", "tables": [{"of": "From the adsorbed complex over the saddle. The molecule can desorb instead, so this doesn't rank gases by how readily they react. In RPBE another saddle or minimum gives a larger rise, so there the step is probably slower.", "rates": [{"celsius": 100, "log10_per_second": {"r²SCAN+rVV10": 6.1, "HSE06-D3(BJ)": 5.6, "rev-vdW-DF2": 6.3, "RPBE": null, "ωB97M-V": 4.6}, "spread_in_decades": 1.7}, {"celsius": 200, "log10_per_second": {"r²SCAN+rVV10": 7.3, "HSE06-D3(BJ)": 6.9, "rev-vdW-DF2": 7.4, "RPBE": null, "ωB97M-V": 6.1}, "spread_in_decades": 1.3}, {"celsius": 300, "log10_per_second": {"r²SCAN+rVV10": 8.1, "HSE06-D3(BJ)": 7.7, "rev-vdW-DF2": 8.2, "RPBE": null, "ωB97M-V": 7.1}, "spread_in_decades": 1.1}, {"celsius": 400, "log10_per_second": {"r²SCAN+rVV10": 8.6, "HSE06-D3(BJ)": 8.3, "rev-vdW-DF2": 8.7, "RPBE": null, "ωB97M-V": 7.8}, "spread_in_decades": 0.9}]}, {"of": "Backwards from the path's end over the saddle. The molecule can desorb instead, so this doesn't rank gases by how readily they react.", "rates": [{"celsius": 100, "log10_per_second": {"r²SCAN+rVV10": -21.0, "HSE06-D3(BJ)": -21.4, "rev-vdW-DF2": -20.5, "RPBE": null, "ωB97M-V": -22.1}, "spread_in_decades": 1.6}, {"celsius": 200, "log10_per_second": {"r²SCAN+rVV10": -14.6, "HSE06-D3(BJ)": -14.9, "rev-vdW-DF2": -14.2, "RPBE": null, "ωB97M-V": -15.5}, "spread_in_decades": 1.3}, {"celsius": 300, "log10_per_second": {"r²SCAN+rVV10": -10.4, "HSE06-D3(BJ)": -10.6, "rev-vdW-DF2": null, "RPBE": null, "ωB97M-V": -11.1}}]}]}, "notes": ["A separate search over sites and conformers found no product of this equation alone that lies more than 0.05 eV below this path's."], "states": {"about": "All of these are r²SCAN+rVV10's, unless a key names another method. An atom's number is its place in the cell, and a bonded neighbour is any atom within about 1.3 times the sum of the covalent radii, which at a saddle can be a mere contact. Energies count from the surface before the step, with any arriving gas far away. An imaginary wavenumber is from DFT's curvature along a direction that the optimiser's model gave, so its size is a lower limit. Stiff vibrations are the harmonic ones above 1300 cm⁻¹, of the atoms around the reacting bonds alone. A slab's gap and edges are those of the whole thin slab at its k-points, surface states and underside included, so they aren't the material's own. Where a molecule has no bound empty level, its LUMO is a state of its box. The dipole is the whole cell's, and is positive where its positive end is on top.", "in_order": [{"state": "the surface before the step", "is": "a minimum", "lengths_Å": {"O106–H110": 0.96}, "stiff_vibrations_per_cm": [3731, 3803], "bonded_neighbours_Å": {"O98": "H102 0.97, Si74 1.63", "O106": "H110 0.96, Si82 1.63", "H110": "O106 0.96"}, "bader_charges_e": {"O98": -1.46, "O106": -1.45, "H110": 0.62}, "gap_eV": {"r²SCAN+rVV10": 6.72, "HSE06-D3(BJ)": 7.77}, "band_edges_from_the_vacuum_eV": {"r²SCAN+rVV10": {"highest_filled": -8.31, "lowest_empty": -1.59}, "HSE06-D3(BJ)": {"highest_filled": -9.17, "lowest_empty": -1.4}}, "dipole_e_Å": -0.08}, {"state": "the arriving gas", "is": "a molecule of HfC₁₂H₁₆", "lengths_Å": {"Hf113–C138": 2.24}, "stiff_vibrations_per_cm": [1437, 1438, 2994, 3061, 3068], "bonded_neighbours_Å": {"Hf113": "12 C at 2.24 to 2.53", "C138": "H141 1.10, H140 1.10, H139 1.10, Hf113 2.24"}, "bader_charges_e": {"Hf113": 2.17, "C138": -0.46}, "homo_lumo_gap_eV": {"r²SCAN+rVV10": 4.42, "HSE06-D3(BJ)": 5.3}}, {"state": "the adsorbed complex", "is": "a minimum off the path, the lowest that was found with the gas whole, which may lie at another site", "energy_eV": -0.86, "lengths_Å": {"Hf113–C138": 2.24, "C126–H111": 2.41, "C116–H101": 2.44}, "stiff_vibrations_per_cm": [1434, 1437, 2990, 3062, 3070, 3698, 3832], "bonded_neighbours_Å": {"H101": "O97 0.96", "H111": "O107 0.97", "Hf113": "12 C at 2.24 to 2.55", "C116": "H121 1.08, C117 1.42, C115 1.42, Hf113 2.48", "C126": "H131 1.08, C127 1.42, C125 1.42, Hf113 2.49", "C138": "H141 1.09, H140 1.10, H139 1.10, Hf113 2.24"}, "bader_charges_e": {"H101": 0.62, "H111": 0.62, "Hf113": 2.18, "C116": -0.21, "C126": -0.21, "C138": -0.47, "sum over the atoms from the gas": 0.03}, "gap_eV": {"r²SCAN+rVV10": 4.38, "HSE06-D3(BJ)": 5.27}, "dipole_e_Å": -0.07}, {"state": "the path's start", "is": "a minimum", "energy_eV": -0.59, "lengths_Å": {"H110–C138": 2.16, "Hf113–O106": 4.08, "O106–H110": 0.96, "Hf113–C138": 2.26, "Hf113–O98": 6.91}, "stiff_vibrations_per_cm": [1453, 1473, 2978, 3034, 3063, 3740, 3782], "bonded_neighbours_Å": {"O98": "H102 0.96, Si74 1.62", "O106": "H110 0.96, Si82 1.62", "H110": "O106 0.96", "Hf113": "12 C at 2.26 to 2.54", "C138": "H140 1.10, H141 1.10, H139 1.10, Hf113 2.26"}, "bader_charges_e": {"O98": -1.45, "O106": -1.47, "H110": 0.62, "Hf113": 2.18, "C138": -0.5, "sum over the atoms from the gas": 0.06}, "gap_eV": {"r²SCAN+rVV10": 4.35, "HSE06-D3(BJ)": 5.16}, "dipole_e_Å": 0.66}, {"state": "the saddle", "is": "a saddle", "energy_eV": -0.4, "lengths_Å": {"H110–C138": 1.58, "Hf113–O106": 2.45, "O106–H110": 1.05, "Hf113–C138": 2.45, "Hf113–O98": 5.22}, "angles_deg": {"O106–H110–C138": 166, "Hf113–C138–H110": 63, "H110–O106–Hf113": 66, "C138–Hf113–O106": 64}, "imaginary_wavenumber_per_cm": 116, "stiff_vibrations_per_cm": [1467, 1475, 2276, 2996, 3067, 3090, 3757], "bonded_neighbours_Å": {"O98": "H102 0.97, Si74 1.62", "O106": "H110 1.05, Si82 1.63, Hf113 2.45", "H110": "O106 1.05, Hf113 2.24", "Hf113": "H110 2.24, 12 C at 2.31 to 2.54, O106 2.45", "C138": "H139 1.09, H141 1.10, H140 1.10, Hf113 2.45"}, "bader_charges_e": {"O98": -1.45, "O106": -1.5, "H110": 0.57, "Hf113": 2.19, "C138": -0.48}, "gap_eV": {"r²SCAN+rVV10": 4.61, "HSE06-D3(BJ)": 5.29}, "dipole_e_Å": 0.39}, {"state": "the path's end", "is": "a minimum", "energy_eV": -2.74, "lengths_Å": {"H110–C138": 1.09, "Hf113–O106": 1.99, "O106–H110": 5.72, "Hf113–C138": 6.31, "Hf113–O98": 4.58}, "bonded_neighbours_Å": {"O98": "H102 0.97, Si74 1.62", "O106": "Si82 1.60, Hf113 1.99", "H110": "C138 1.09", "Hf113": "O106 1.99, 11 C at 2.27 to 2.54", "C138": "H110 1.09, H141 1.09, H140 1.09, H139 1.09"}, "bader_charges_e": {"O98": -1.45, "O106": -1.52, "H110": 0.0, "Hf113": 2.28, "C138": 0.0}, "gap_eV": {"r²SCAN+rVV10": 4.27, "HSE06-D3(BJ)": 5.08}, "dipole_e_Å": 0.47}, {"state": "the surface after the step", "is": "a minimum", "lengths_Å": {"Hf113–O106": 1.99, "Hf113–O98": 4.58}, "stiff_vibrations_per_cm": [3748], "bonded_neighbours_Å": {"O98": "H102 0.97, Si74 1.62", "O106": "Si82 1.60, Hf113 1.99", "Hf113": "O106 1.99, 11 C at 2.26 to 2.54"}, "bader_charges_e": {"O98": -1.45, "O106": -1.52, "Hf113": 2.29}, "gap_eV": {"r²SCAN+rVV10": 4.27, "HSE06-D3(BJ)": 5.09}, "band_edges_from_the_vacuum_eV": {"r²SCAN+rVV10": {"highest_filled": -5.85, "lowest_empty": -1.58}, "HSE06-D3(BJ)": {"highest_filled": -6.28, "lowest_empty": -1.2}}, "dipole_e_Å": 0.48}, {"state": "the leaving gas", "is": "a molecule of CH₄", "lengths_Å": {"H110–C138": 1.09}, "bonded_neighbours_Å": {"H110": "C138 1.09", "C138": "H139 1.09, H141 1.09, H140 1.09, H110 1.09"}, "bader_charges_e": {"H110": -0.01, "C138": 0.02}, "homo_lumo_gap_eV": {"r²SCAN+rVV10": 9.74, "HSE06-D3(BJ)": 10.18}}]}, "structures": {"about": "Positions in Å of the reacting groups and the atoms that hold them, with the vacuum along +z. The slab is periodic in its plane, so two bonded atoms may be printed a cell apart. The minima and saddles are r²SCAN+rVV10's.", "the path's start": "Si74 1.20 10.65 12.39; Si82 1.31 15.51 12.75; O98 1.35 11.20 13.91; H102 2.23 11.46 14.20; O106 1.04 14.75 14.15; H110 1.56 15.02 14.92; Hf113 1.57 17.14 17.41; C114 1.51 15.17 18.99; C115 1.59 16.35 19.76; C116 0.37 17.07 19.58; C117 -0.44 16.32 18.70; C118 0.27 15.16 18.32; H119 2.29 14.43 18.90; H120 2.41 16.65 20.39; H121 0.11 18.01 20.04; H122 -1.42 16.61 18.34; H123 -0.06 14.41 17.63; C124 2.71 19.09 18.51; C125 3.65 18.53 17.62; C126 3.18 18.73 16.30; C127 1.94 19.40 16.37; C128 1.64 19.61 17.74; H129 2.78 19.10 19.58; H130 4.57 18.03 17.89; H131 3.67 18.40 15.39; H132 1.34 19.71 15.53; H133 0.76 20.10 18.12; C134 -0.08 17.30 15.87; H135 0.29 17.59 14.89; H136 -0.76 18.09 16.22; H137 -0.65 16.37 15.78; C138 2.97 15.67 16.43; H139 3.87 15.64 17.05; H140 3.32 15.97 15.43; H141 2.64 14.62 16.38", "the saddle": "Si74 1.21 10.64 12.39; Si82 1.32 15.54 12.77; O98 1.39 11.22 13.90; H102 2.30 11.34 14.20; O106 1.11 14.90 14.25; H110 1.98 14.51 14.71; Hf113 1.50 15.73 16.52; C114 1.45 13.57 17.84; C115 1.31 14.63 18.75; C116 0.07 15.27 18.48; C117 -0.56 14.58 17.42; C118 0.31 13.54 17.01; H119 2.29 12.90 17.78; H120 2.01 14.91 19.52; H121 -0.34 16.13 19.01; H122 -1.52 14.81 16.99; H123 0.14 12.85 16.19; C124 2.38 17.48 18.08; C125 3.49 16.77 17.56; C126 3.60 17.09 16.18; C127 2.54 17.94 15.85; C128 1.78 18.19 17.02; H129 2.04 17.47 19.10; H130 4.16 16.14 18.13; H131 4.36 16.71 15.51; H132 2.33 18.33 14.86; H133 0.90 18.81 17.08; C134 -0.34 16.83 15.65; H135 -0.02 17.56 14.90; H136 -0.89 17.36 16.43; H137 -1.02 16.12 15.17; C138 3.23 14.24 15.63; H139 3.82 14.27 16.55; H140 3.90 14.58 14.83; H141 3.04 13.17 15.46", "the path's end": "Si74 1.23 10.63 12.37; Si82 1.30 15.48 12.79; O98 1.44 11.20 13.87; H102 2.35 11.40 14.12; O106 1.07 14.83 14.24; H110 6.70 15.00 15.29; Hf113 1.09 15.12 16.20; C114 1.12 12.72 16.83; C115 1.01 13.42 18.06; C116 -0.24 14.08 18.08; C117 -0.92 13.74 16.88; C118 -0.10 12.90 16.12; H119 1.96 12.12 16.51; H120 1.77 13.47 18.83; H121 -0.61 14.72 18.86; H122 -1.91 14.08 16.60; H123 -0.30 12.49 15.15; C124 2.64 16.09 17.92; C125 3.43 15.29 17.05; C126 3.45 15.92 15.79; C127 2.65 17.08 15.86; C128 2.16 17.19 17.19; H129 2.44 15.89 18.96; H130 3.94 14.37 17.31; H131 3.94 15.54 14.90; H132 2.44 17.76 15.05; H133 1.52 17.97 17.56; C134 -0.58 16.65 16.08; H135 -0.24 17.47 15.45; H136 -0.91 17.07 17.03; H137 -1.45 16.16 15.63; C138 7.66 14.86 15.78; H139 7.66 15.41 16.72; H140 8.45 15.23 15.13; H141 7.82 13.80 15.97"}, "run_times": ["search for the step's paths with the learned potential PET-MAD and D3(BJ) (141 atoms): 6,157 s on 16 vCPUs (AMD EPYC).", "first guesses at the step's saddles with the learned potential PET-MAD and D3(BJ) (141 atoms): 456 s on 16 vCPUs (Intel Xeon).", "searches for saddles and their ends with a learned potential, and not DFT, 3 runs (141 atoms): 24 to 104 s each on one shared H100.", "turning groups about their bonds, with no energies: 2 s on 4 vCPUs (AMD EPYC).", "relaxations with a learned potential, and not DFT, 2 runs (136 to 141 atoms): 20 to 55 s each on one shared H100.", "checks of the proposed structures with the learned potential PET-MAD and D3(BJ), 2 runs (141 atoms): 71 to 252 s each on 8 vCPUs (AMD EPYC).", "r²SCAN+rVV10 relaxation in our DFT code, with the learned potential PET-MAD choosing the steps, 11 runs (112 to 141 atoms): 40 to 300 s each on 16 vCPUs (AMD EPYC, AMD EPYC 9755, Intel Xeon, Intel Xeon Platinum 8259CL).", "r²SCAN+rVV10 single point in our DFT code, with a search for lower electronic states, 14 runs (112 to 141 atoms): 43 to 373 s each on 16 vCPUs (AMD EPYC, AMD EPYC 9755, Intel Xeon, Intel Xeon 6975P-C).", "r²SCAN+rVV10 relaxation of a molecule in our DFT code, with the learned potential PET-MAD choosing the steps (29 atoms): 168 s on 16 vCPUs (Intel Xeon).", "r²SCAN+rVV10 single point of a molecule in our DFT code, with a search for lower electronic states (29 atoms): 72 s on 16 vCPUs (Intel Xeon 6975P-C).", "r²SCAN+rVV10 search for saddles and their ends in our DFT code, with the learned potential PET-MAD choosing the steps (141 atoms): 2,799 s on 16 vCPUs (Intel Xeon).", "search for the lowest product with the learned potential PET-MAD and D3(BJ) (141 atoms): 693 s on 16 vCPUs (AMD EPYC).", "r²SCAN+rVV10 relaxation of a molecule in our DFT code, with the learned potential PET-MAD choosing the steps, 2 runs (5 atoms): 15 to 28 s each on 8 vCPUs (AMD EPYC, Intel Xeon).", "r²SCAN+rVV10 single point of a molecule in our DFT code, with a search for lower electronic states, 2 runs (5 atoms): 17 to 36 s each on 8 vCPUs (AMD EPYC, Intel Xeon).", "rev-vdW-DF2 single point of a molecule in our DFT code, with a search for lower electronic states (29 atoms): 66 s on 16 vCPUs (Intel Xeon).", "RPBE single point of a molecule in our DFT code, with a search for lower electronic states (29 atoms): 36 s on 16 vCPUs (AMD EPYC).", "HSE06-D3(BJ) single point of a molecule in our DFT code, with a search for lower electronic states (29 atoms): 322 s on 16 vCPUs (Intel Xeon).", "ωB97M-V single point of a molecule in our DFT code, with a search for lower electronic states (29 atoms): 663 s on 16 vCPUs (Intel Xeon).", "rev-vdW-DF2 single point of a molecule in our DFT code, with a search for lower electronic states (5 atoms): 11 s on 8 vCPUs (AMD EPYC).", "RPBE single point of a molecule in our DFT code, with a search for lower electronic states (5 atoms): 7 s on 8 vCPUs (AMD EPYC).", "HSE06-D3(BJ) single point of a molecule in our DFT code, with a search for lower electronic states (5 atoms): 12 s on 8 vCPUs (AMD EPYC).", "ωB97M-V single point of a molecule in our DFT code, with a search for lower electronic states (5 atoms): 30 s on 8 vCPUs (AMD EPYC).", "rev-vdW-DF2 single point in our DFT code, with a search for lower electronic states (112 atoms): 34 s on 16 vCPUs (AMD EPYC).", "RPBE single point in our DFT code, with a search for lower electronic states (112 atoms): 29 s on 16 vCPUs (AMD EPYC).", "HSE06-D3(BJ) single point in our DFT code, with a search for lower electronic states (112 atoms): 18 s on one H200.", "ωB97M-V single point in our DFT code, with a search for lower electronic states (112 atoms): 29 s on one H200.", "rev-vdW-DF2 single points on 5 structures in our DFT code, with a search for lower electronic states (141 atoms): 523 s on 16 vCPUs (AMD EPYC 9755).", "RPBE single points on 5 structures in our DFT code, with a search for lower electronic states (141 atoms): 355 s on 16 vCPUs (AMD EPYC 9755).", "HSE06-D3(BJ) single points on 5 structures in our DFT code, with a search for lower electronic states (141 atoms): 1,962 s on 16 vCPUs (AMD EPYC 9755).", "ωB97M-V single points on 5 structures in our DFT code, with a search for lower electronic states (141 atoms): 6,497 s on 16 vCPUs (AMD EPYC 9755).", "r²SCAN+rVV10 force constants by finite differences in our DFT code, 7 runs (29 to 141 atoms): 225 to 1,517 s each on 16 vCPUs (AMD EPYC, AMD EPYC 9755, Intel Xeon, Intel Xeon 6975P-C).", "r²SCAN+rVV10 force constants by finite differences in our DFT code (5 atoms): 54 s on 8 vCPUs (AMD EPYC).", "search for paths from the adsorbed complex with the learned potential PET-MAD and D3(BJ) (141 atoms): 3,327 s on 8 vCPUs (AMD EPYC 9755)."]}